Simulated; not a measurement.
{"formula": "Cu3Al", "space_group": "Fm-3m", "property": "dilute substitutional solute", "of": {"solute": "Sc"}, "method": {"name": "r²SCAN supercell, relaxed in a fixed cell and corrected for its strain", "program": "dft", "known_error": "In pure non-magnetic metals, plain r²SCAN missed 22 measured heats of solution by 0.13 eV on average and up to 0.5, 32 changes of volume by 0.6 Å³ and up to 3.8, with transition metals' the worst, and 18 bindings with a vacancy by 0.07 eV and up to 0.2, and all three heats at saturation were 0.3 to 0.7 eV too high; no compound was checked."}, "notes": ["One atom of Sc took the place of one of Al or Cu in a supercell of 64 atoms that repeats every 10.0 Å, and the atoms were relaxed in the fixed cell. Each of three unlike sites was calculated.", "No site between the atoms was calculated. Each relaxation kept its starting symmetry, so a lower form with less would have been missed. Zero-point motion and the entropy of vibrations are left out.", "An element's sites are numbered in the order in which the structure lists them.", "The remaining notes are on the crystal's structure and ground state.", "A real form can lie above another if it is made at high pressure or temperature. DFT can also misrank two forms, as r²SCAN puts rutile above anatase, and hcp Co above bcc."], "values": {"replaces": "Al", "heat_of_solution_from_its_element_eV": -0.07, "chemical_potential_of_the_replaced_atom_for_that_heat_from_its_element_eV": -0.61, "heat_of_solution_at_saturation_eV": 1.01, "change_of_volume_Å3_per_solute_atom": 7.1}, "structure": {"cell": {"a": 5.782}, "sites": [["Cu", "4a", 0, 0, 0], ["Cu", "8c", 0.25, 0.25, 0.25], ["Al", "4b", 0.5, 0.5, 0.5]], "relaxed_in": "r²SCAN", "starting_structure": "a calculated one from the Materials Project"}, "ground_state": {"method": "r²SCAN", "program": "dft", "energy_above_hull_meV_per_atom": 17, "magnetic_order": "none"}, "notes_on_the_results": {"notes": ["Its heat of solution on Al is −0.07 eV, counted from hcp Sc (space group P6_3/mmc, ferromagnetic in r²SCAN, unlike the real metal; the moments lower it by about 40 meV per atom), so dissolving it gives off heat. That is for the growth of the host that favours the solute most, with a chemical potential, counted from the element at 0 K, of −0.61 eV for Al, in equilibrium with solid Cu₁₀Al₃ (structure by analogy). It would be 0.08 eV on Cu1 and 0.64 eV on Cu2, in the growth that favours each. At saturation the heat on Al is 1.01 eV, with chemical potentials, counted from the elements at 0 K, of −1.07 eV for Sc and −0.61 eV for Al, in equilibrium with solid Cu₁₀Al₃ (structure by analogy) and solid Sc₆Cu₁₆Al₇ (structure by analogy). That heat depends on how stable solid Cu₁₀Al₃ and solid Sc₆Cu₁₆Al₇ really are, for which only a predicted structure was used. The higher that is, the less dissolves.", "Relaxing moves the nearest atoms: 14 Cu by 0.05 Å outwards on average. By the cell's stress and the host's bulk modulus, each atom of Sc would swell the crystal by 7.1 Å³, or 59% of a mean atom's volume. For the fixed cell's strain, 0.02 eV has been taken off its energy there. The Sc has next to no moment.", "The remaining notes are on the crystal's structure and ground state.", "The crystal lies 17 meV per atom above another structure of this formula, one from the Materials Project in space group Pmmn."]}, "run_times": {"this_property": ["Choice of a supercell: 2 s on 16 vCPUs (Intel Xeon).", "r²SCAN single point, 3 runs (4 atoms, 3,456 k-points): 6 to 9 s each on 4 vCPUs (Intel Xeon), summing to 22 s.", "r²SCAN single point, 6 runs (64 atoms): from 28 s (3×3×3 k-mesh, spin-polarised) to 85 s (6×6×6 k-mesh) on 16 vCPUs (AMD EPYC), summing to 5.4 min.", "r²SCAN relaxation in a fixed cell, 6 runs (64 atoms, 3×3×3 k-mesh): from 22 s to 48 s (both of those: 4 steps) on 16 vCPUs (AMD EPYC), summing to 3.2 min.", "Together these used 2.3 vCPU-hours.", "Its runs, timed or not, include those on the perfect crystal, but not any shared ones behind its elements' energies and its competing phases."]}}